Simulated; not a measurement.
{"formula": "Ta2NbRu", "space_group": "Fm-3m", "property": "relaxed structure and formation energy", "method": {"name": "r²SCAN", "program": "dft", "known_error": "On alloys and other crystals with few anions or none in our tests, it missed measured formation enthalpies by 0.05 eV per atom and volumes by 1.5% on average. Its competing phases and elements may have used any of our builds. Put on one zero, their energies agreed within 0.13 meV per atom in nine of ten, but about one magnetic run in fifty ended in another state."}, "notes": ["A learned potential took the relaxation's first steps, and DFT finished it. No distortion of lower symmetry was looked for, except any that an order of spins or orbitals brings, so the crystal may be unstable against one.", "The values with spin–orbit coupling rest on a further run, with no atom moved. All the others leave it out.", "The hull is built from a list of measured and predicted phases of these elements, in the same method. Most of those were relaxed by a learned potential and then loosely by DFT, which in a few left the potential's cell as it was.", "In our tests the cohesive energies of 22 transition metals missed by 0.4 eV per atom on average, and a compound carries its elements' errors in proportion.", "The states at the Fermi level are averaged over about 0.1 eV.", "The formation energy is relative to bcc Ta, bcc Nb and hcp Ru.", "The relaxed crystal is itself among the listed phases, one from the Materials Project."], "caution": "Some of these results are doubtful; see the notes after them.", "structure": {"cell": {"a": 6.424}, "sites": [["Ta", "8c", 0.25, 0.25, 0.25], ["Nb", "4a", 0, 0, 0], ["Ru", "4b", 0.5, 0.5, 0.5]], "relaxed_in": "r²SCAN", "before_relaxation": {"source": "a calculated one from the Materials Project", "space_group": "Fm-3m", "cell": {"a": 6.439}, "sites": [["Ta", "8c", 0.25, 0.25, 0.25], ["Nb", "4a", 0, 0, 0], ["Ru", "4b", 0.5, 0.5, 0.5]]}}, "values": {"formation_energy_eV_per_atom": -0.293, "energy_above_hull_meV_per_atom": 20, "cohesive_energy_eV_per_atom": 7.45, "band_gap_eV": 0.0, "states_at_fermi_level_per_eV_per_atom": 0.59, "unenhanced_sommerfeld_coefficient_mJ_per_K2_per_mol_of_atoms": 1.39, "density_g_per_cm3": 13.93, "volume_Å3_per_atom": 16.57, "magnetic_order": "none", "formation_energy_with_spin_orbit_eV_per_atom": -0.3, "band_gap_with_spin_orbit_eV": 0.0, "states_at_fermi_level_with_spin_orbit_per_eV_per_atom": 0.58, "dimensions_of_bonding": 3, "is_polar": false, "nearest_neighbours_Å": {"Ta–Nb": 2.78, "Ta–Ru": 2.78}, "neighbours": {"Ta": "4 Nb at 2.78 Å, 4 Ru at 2.78 Å and 6 Ta at 3.21 Å", "Nb": "8 Ta at 2.78 Å and 6 Ru at 3.21 Å", "Ru": "8 Ta at 2.78 Å and 6 Nb at 3.21 Å"}, "lowest_mixture_of_other_formulas": [{"formula": "Ta2Nb2Ru", "space_group": "I4/mmm", "share_of_atoms": 0.5, "formation_energy_eV_per_atom": -0.254, "structure_is_from": "Alexandria"}, {"formula": "Ta3NbRu2", "space_group": "Cmmm", "share_of_atoms": 0.3, "formation_energy_eV_per_atom": -0.365, "structure_is_from": "Alexandria"}, {"formula": "Ta3Ru", "space_group": "P4/mmm", "share_of_atoms": 0.2, "formation_energy_eV_per_atom": -0.313, "structure_is_from": "Alexandria"}], "energy_above_that_mixture_meV_per_atom": 6}, "notes_on_the_results": {"notes": ["The crystal lies 20 meV per atom above another structure of this formula, one from OQMD in space group P4/mmm. That structure has a formation energy of −0.313 eV per atom and 16.7 Å³ per atom, and is listed with 4 atoms in its primitive cell. On its own mesh of k-points, that structure's gap is zero in r²SCAN.", "No lower state came from starting with parallel or opposed spins."]}, "run_times": {"relaxation_and_ground_state": ["r²SCAN single point, 7 runs: from 3 s (4 atoms, 5×5×5 k-mesh, spin-polarised) to 9 s (8 atoms, 256 k-points, spin-polarised, light settings) on 4 vCPUs, summing to 45 s.", "r²SCAN relaxation, 2 runs (4 atoms, 5 steps): 7 s (8×8×8 k-mesh) and 11 s (15×15×15 k-mesh) on 4 vCPUs (Intel Xeon Platinum 8488C).", "r²SCAN single point with band energies (4 atoms, 9×9×9 k-mesh, bands at 132 k-points): 12 s on 4 vCPUs (Intel Xeon Platinum 8259CL).", "r²SCAN single point with density of states (4 atoms, 13×13×13 k-mesh): 10 s on 4 vCPUs (Intel Xeon Platinum 8259CL).", "r²SCAN+SOC single point with density of states (4 atoms, 13×13×13 k-mesh): 29 s on 4 vCPUs (Intel Xeon Platinum 8259CL).", "Together these used 7.6 vCPU-minutes."]}}